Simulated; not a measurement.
{"formula": "InSe", "space_group": "R3m", "property": "relaxed structure and formation energy", "method": {"name": "r²SCAN+rVV10", "program": "dft", "known_error": "On layered crystals in our tests, it missed measured formation enthalpies by 0.08 eV per atom and volumes by 1.9% on average. Its competing phases and elements may have used one too. Put on one zero, their energies agreed within 0.13 meV per atom in nine of ten, but about one magnetic run in fifty ended in another state."}, "notes": ["A learned potential took the relaxation's first steps, and DFT finished it. No distortion of lower symmetry was looked for, except any that an order of spins or orbitals brings, so the crystal may be unstable against one.", "The hull is built from a list of measured and predicted phases of these elements, in the same method. Most of those were relaxed by a learned potential and then loosely by DFT, which in a few left the potential's cell as it was.", "A label such as In1 counts that element's sites, in the structure's order.", "The formation energy is relative to fcc In and trigonal Se."], "caution": "Some of these results are doubtful; see the notes after them.", "structure": {"cell": {"a": 4.019, "c": 25.252}, "sites": [["In", "3a", 0, 0, 0], ["In", "3a", 0, 0, 0.1103], ["Se", "3a", 0, 0, 0.2832], ["Se", "3a", 0, 0, 0.4938]], "relaxed_in": "r²SCAN+rVV10", "before_relaxation": {"source": "a calculated one from the Materials Project", "space_group": "R3m", "cell": {"a": 4.047, "c": 25.826}, "sites": [["In", "3a", 0, 0, 0], ["In", "3a", 0, 0, 0.1085], ["Se", "3a", 0, 0, 0.2845], ["Se", "3a", 0, 0, 0.4906]]}}, "values": {"formation_energy_eV_per_atom": -0.654, "energy_above_hull_meV_per_atom": 0, "cohesive_energy_eV_per_atom": 3.33, "band_gap_eV": 0.8, "gap_is_direct": true, "least_direct_gap_eV": 0.8, "density_g_per_cm3": 5.47, "volume_Å3_per_atom": 29.43, "magnetic_order": "none", "dimensions_of_bonding": 2, "is_polar": true, "nearest_neighbours_Å": {"In–Se": 2.64}, "neighbours": {"In1": "3 Se at 2.64 Å and 1 In at 2.79 Å [InSe₃, with angles of 99°]", "In2": "3 Se at 2.64 Å and 1 In at 2.79 Å [InSe₃, with angles of 99°]", "Se1": "3 In at 2.64 Å", "Se2": "3 In at 2.64 Å"}, "lowest_mixture_of_other_formulas": [{"formula": "In6Se7", "space_group": "P2_1/m", "share_of_atoms": 0.65, "formation_energy_eV_per_atom": -0.645, "structure_is_from": "the Materials Project"}, {"formula": "In4Se3", "space_group": "Pnnm", "share_of_atoms": 0.35, "formation_energy_eV_per_atom": -0.552, "structure_is_from": "the Materials Project"}], "energy_above_that_mixture_meV_per_atom": -42}, "measured": ["Measured: band gap 1.32 eV (rhombohedral, indirect).", "Measured: band gap 1.25 eV (γ, single crystal, 298 K, PL peak energy, exfoliated multilayer flake about 20 nm thick, photoluminescence).", "Measured: density 5.59 g/cm³ (rhombohedral).", "Measured: density 5.53 g/cm³ (rhombohedral).", "Measured: formation enthalpy -118 kJ/mol (at 298 K).", "Measured: formation enthalpy -118 kJ/mol (rhombohedral, 298 K).", "Measured: formation enthalpy -118 kJ/mol, or -0.6115 eV/atom (rhombohedral, 298 K).", "Measured: smallest direct gap 1.35 eV (rhombohedral)."], "notes_on_the_results": {"notes": ["Through its 3 Se, each In shares corners with 6 In (In–Se–In 99°).", "The strongest bonds, judged by their lengths, form layers, and the shortest contact between those is Se–Se at 3.87 Å.", "Another structure of this formula, one from the Materials Project in space group P-6m2, is level with the crystal, and has nearly the same volume.", "The relaxed crystal is itself among the listed phases, one from the Materials Project, and the Materials Project or the COD lists a sample in its space group.", "No moments survive from a start with parallel spins.", "The band gap is direct, at the zone-boundary point k = (0, 0, 1.5). Here k is in the reciprocal axes of the conventional cell.", "At its size, the gap in r²SCAN+rVV10 is typically 20 to 40% too narrow, by our tests, and can be under half the real one."]}, "run_times": {"relaxation_and_ground_state": ["r²SCAN+rVV10 single point (4 atoms, 100 k-points, spin-polarised): 14 s on 4 vCPUs (Intel Xeon Platinum 8259CL).", "r²SCAN+rVV10 relaxation, 2 runs (4 atoms): 8 s (100 k-points, 7 steps) and 20 s (392 k-points, 5 steps) on 4 vCPUs (Intel Xeon).", "r²SCAN+rVV10 single point with band energies, 2 runs (4 atoms, 242 k-points): 11 s (bands at 16 k-points) and 18 s (bands at 150 k-points) on 4 vCPUs (AMD EPYC).", "Together these used 4.7 vCPU-minutes."]}}